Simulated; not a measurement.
{"formula": "K2PbBe2F8", "space_group": "R-3m", "property": "Seebeck coefficient against doping and temperature", "of": {"carriers": "holes"}, "method": {"name": "Boltzmann equation at a constant relaxation time, on HSE06's bands with spin–orbit coupling, as our own script fitted them to its levels and r²SCAN's", "program": "The DFT code and BoltzTraP2 26.3.1", "known_error": "In our only tests with gaps over 1 eV in r²SCAN, on three oxides and TiCoSb, whose gaps reach 2.2 eV, it fell short of all 14 measured coefficients, typically by a third."}, "notes": ["BoltzTraP2 interpolated the bands from 102 k-points that symmetry leaves distinct, and misses further points near the edges by about 1 meV.", "Each mass is that of one parabolic band with as many holes and the same conductivity or Seebeck coefficient.", "The values without an axis are for grains of all orientations side by side.", "While one sign of carrier conducts, the coefficient depends on how the relaxation time changes with energy, and not on its length. The second set of values has scattering in proportion to the density of states, which in doped crystals missed measurements by more, nearly always falling short, and sometimes had the wrong sign.", "Doping only moves the Fermi level in the static crystal's bands, which is crude at 10²¹ per cm³. Phonon drag and polarons are left out, and whether the crystal can be so doped or so heated isn't calculated.", "The remaining notes are on the crystal's structure and ground state.", "Without spin–orbit coupling, the gap in r²SCAN of a halide of Tl or Pb is typically about 10% too narrow.", "With spin–orbit coupling a gap in r²SCAN is usually too narrow, so it needn't be nearer the real one than the gap without."], "caution": "Some of these results are doubtful; see the notes after them.", "values": {"net_doping_per_cm3": [1e+18, 1e+19, 1e+20, 1e+21], "seebeck_coefficient_microvolt_per_K": {"300 K": [783, 584, 386, 184], "600 K": [816, 618, 419, 217], "900 K": [829, 631, 432, 230]}, "seebeck_coefficient_with_scattering_by_density_of_states_microvolt_per_K": {"300 K": [807, 608, 410, 214], "600 K": [865, 666, 468, 268], "900 K": [885, 686, 488, 286]}, "seebeck_coefficient_by_axis_microvolt_per_K": {"a": {"300 K": [785, 587, 388, 187], "600 K": [819, 620, 422, 219], "900 K": [831, 633, 434, 231]}, "c": {"300 K": [772, 573, 374, 170], "600 K": [802, 604, 405, 202], "900 K": [820, 622, 423, 221]}}, "conductivity_over_relaxation_time_1e18_per_ohm_m_s": {"300 K": [0.0057, 0.057, 0.57, 5.6], "600 K": [0.0052, 0.052, 0.52, 5.1], "900 K": [0.0049, 0.049, 0.49, 4.8]}, "conductivity_over_relaxation_time_by_axis_1e18_per_ohm_m_s": {"a": {"300 K": [0.007, 0.07, 0.7, 6.9], "600 K": [0.0066, 0.066, 0.66, 6.5], "900 K": [0.0062, 0.062, 0.62, 6.1]}, "c": {"300 K": [0.003, 0.03, 0.3, 2.9], "600 K": [0.0025, 0.025, 0.25, 2.4], "900 K": [0.0022, 0.022, 0.22, 2.1]}}, "fermi_level_below_the_valence_band_top_eV": {"300 K": [-0.19, -0.13, -0.07, 0.0], "600 K": [-0.41, -0.29, -0.17, -0.04], "900 K": [-0.63, -0.45, -0.27, -0.08]}, "conductivity_mass_in_electron_masses": {"300 K": [5.0, 5.0, 5.0, 5.0], "600 K": [5.4, 5.4, 5.4, 5.5], "900 K": [5.8, 5.8, 5.8, 5.9]}, "seebeck_mass_in_electron_masses": {"300 K": [9.4, 9.4, 9.3, 8.4], "600 K": [6.1, 6.1, 6.0, 5.5], "900 K": [4.5, 4.5, 4.5, 4.1]}, "highest_power_factor_over_relaxation_time_1e10_W_per_m_K2_s": {"300 K": 19, "600 K": 24, "900 K": 25}, "doping_at_that_power_factor_per_cm3": {"300 K": 1e+21, "600 K": 1e+21, "900 K": 1e+21}, "seebeck_coefficient_at_that_power_factor_microvolt_per_K": {"300 K": 184, "600 K": 217, "900 K": 230}, "gap_of_these_bands_eV": 6.45}, "structure": {"cell": {"a": 5.401, "c": 20.465}, "sites": [["K", "6c", 0, 0, 0.2025], ["Pb", "3a", 0, 0, 0], ["Be", "6c", 0, 0, 0.403], ["F", "6c", 0, 0, 0.3279], ["F", "18h", 0.1566, 0.8434, 0.5717]], "relaxed_in": "r²SCAN", "starting_structure": "a measured one from the Crystallography Open Database"}, "ground_state": {"method": "r²SCAN", "program": "dft", "energy_above_hull_meV_per_atom": 0, "magnetic_order": "none"}, "notes_on_the_results": {"notes": ["The bands are r²SCAN's, corrected by a fit to HSE06's own levels at 43 k-points. Near the edges the fit misses a point that is left out of it by about 1 meV, on average.", "The bands have a gap of 6.45 eV, against a gap of 5.47 eV in r²SCAN with spin–orbit coupling.", "Within 0.3 eV of their top, the valence bands have maxima at the zone-boundary point k = (0, 0.5, 1) (one valley). Here k is in the reciprocal axes of the conventional cell. Valleys with a barrier of under 15 meV between them count as one.", "The highest power factor is sought among the dopings of 10¹⁷ to 10²¹ per cm³ that give the coefficient the carriers' own sign, and leave the Fermi level within 0.5 eV of the gap. At 300, 600 and 900 K it is still rising at one of those limits."]}, "run_times": {"this_property": ["r²SCAN+SOC single point with band energies, 4 runs (13 atoms, 108 k-points): from 6 s (bands at 5 k-points) to 21 s (bands at 103 k-points) on 16 vCPUs (AMD EPYC), summing to 45 s.", "Gaussian-process model of a hybrid's correction to the bands, 3 runs: 1 to 2 s each on 4 vCPUs (AMD EPYC), summing to 5 s.", "HSE06+SOC single point with band energies, 2 runs (13 atoms, 25 k-points, light settings): 80 s (bands at 17 k-points) and 83 s (bands at 21 k-points) on 16 vCPUs (AMD EPYC).", "BoltzTraP2, band interpolation and Boltzmann transport (13 atoms, 2 bands, 102 irreducible k-points): 3 s on 4 vCPUs (AMD EPYC).", "BoltzTraP2, band interpolation and search for valleys (13 atoms, 2 bands, 102 irreducible k-points): 2 s on 4 vCPUs (AMD EPYC).", "Together these used 56 vCPU-minutes."]}}